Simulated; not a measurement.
{"formula": "K2LiPaTe4", "space_group": "P2/m", "property": "refractive index and optical absorption", "method": {"name": "r²SCAN+rVV10 by independent particles, moved to HSE06's gap, without excitons, local fields, phonons or spin–orbit coupling", "program": "dft", "known_error": "In our tests on 54 crystals with direct gaps over 1.2 eV, it missed the refractive index measured below the gap by 3% on average, while Abbe numbers were about a quarter too high, and absorption near the edge was often only half the measured."}, "notes": ["If p, d or f levels of Pa and Te form a band edge, spin–orbit coupling mixes them, which can brighten a weak or forbidden transition, though not one that parity forbids, and can shrink the spread between polarisations. r²SCAN+rVV10 misplaces the f levels of Pa, so the transitions from or to them are unreliable.", "The onsets share the error of HSE06's gap. In our three tests on gaps that end in an empty f level, HSE06 without spin–orbit coupling lay 0 to 1.1 eV above the measured optical gap.", "Coordinates of k are in the reciprocal axes of the conventional cell.", "The remaining notes are on the crystal's structure and ground state.", "Few compounds of Pa have been made, so a missing competing phase is likelier than usual.", "Without spin–orbit coupling, a narrow gap in r²SCAN+rVV10 of a compound of Sb, Te, Hg or Tl can be too wide as well as too narrow.", "With spin–orbit coupling a gap in r²SCAN+rVV10 is usually too narrow, so it needn't be nearer the real one than the gap without."], "caution": "Some of these results are doubtful; see the notes after them.", "structure": {"cell": {"a": 7.554, "b": 4.533, "c": 8.391, "beta": 107.61}, "sites": [["K", "1a", 0, 0, 0], ["K", "1e", 0.5, 0.5, 0], ["Li", "1f", 0, 0.5, 0.5], ["Pa", "1g", 0.5, 0, 0.5], ["Te", "2m", 0.2476, 0, 0.7044], ["Te", "2n", 0.2671, 0.5, 0.2944]], "relaxed_in": "r²SCAN+rVV10", "starting_structure": "a calculated one from the Alexandria database"}, "values": {"refractive_index_at_long_wavelengths": 2.56, "electronic_permittivity": 6.54, "refractive_index_at_589_nm": 2.9, "refractive_index_at_589_nm_by_polarisation": {"along b": 2.54, "at 37° from c": 2.73, "at 19° from a": 3.42}, "birefringence_at_long_wavelengths": 0.328, "birefringence_at_589_nm": 0.879, "abbe_number": null, "onset_of_direct_absorption_at_1_per_μm_eV": 1.8, "onset_above_band_gap_eV": 0.13, "onset_of_direct_absorption_at_10_per_μm_eV": 1.99, "direct_absorption_at_589_nm_per_μm": 11, "efficiency_of_an_ideal_solar_cell_0.5_μm_thick_by_direct_absorption_percent": 25.3}, "ground_state": {"method": "r²SCAN+rVV10", "program": "dft", "energy_above_hull_meV_per_atom": 31, "magnetic_order": "none"}, "notes_on_the_results": {"notes": ["Every transition is moved up by 0.69 eV, which makes the least direct gap 1.74 eV, as in HSE06. The band gap in HSE06 is 1.67 eV, and without phonons nothing is absorbed between the two.", "The transition across r²SCAN+rVV10's least direct gap, at the zone-boundary point k = (0.5, 0.5, 0), is weak: its Kane energy 2|p|²/m is 0.03 eV, as a mean over polarisations. That is summed over the 2 transitions within about 0.03 eV of the lowest. The first transition at that point whose mean Kane energy is 1 eV or more lies 2.73 eV higher.", "Some polarisation reaches 1 per μm at 1.74 eV, and at 2.00 eV all of them do, a spread of 0.26 eV. The first polarisation lies at 3° from a and the last perpendicular to the ab plane, 90° apart.", "Up to 9 eV, the mean ε₂, smoothed by 0.1 eV, has 5 peaks, of which the lowest in energy and the most prominent are 4.9 at 2.7 eV, 7.4 at 4.3 eV, 7.2 at 6.3 eV and 7.2 at 7.6 eV.", "Light of 589 nm lies above the direct gap, so the index there is the real part of a complex one, which we haven't tested and which can change fast with the wavelength. The mean index doesn't rise from 656 nm to 486, where it is 3.17 and 3.01, so it has no Abbe number.", "Sunlight (AM1.5G) offers 23.3 mA/cm² above the band gap of 1.67 eV, of which a film 500 nm thick on a mirror, with no reflection at its front, absorbs 20.0 by direct transitions. With only the radiative loss of a perfect absorber with that gap, a film's efficiency would be 25.3%.", "Spin–orbit coupling, which is left out, narrows the least direct gap by 0.19 eV, and may move the onsets by as much."]}, "run_times": {"this_property": ["HSE06 single point with band energies (8 atoms, 54 k-points, bands at 11 k-points): 7.3 min on 16 vCPUs (Intel Xeon).", "r²SCAN+rVV10 single point with independent-particle optics (8 atoms, 120 k-points, 60-point k-mesh for the optics, 109 bands, k·p interpolation between the k-points): 2.2 min on 4 vCPUs (Intel Xeon).", "r²SCAN+rVV10 single point with independent-particle optics (8 atoms, 120 k-points, 1 k-point for the optics, 26 empty bands): 72 s on 4 vCPUs (Intel Xeon).", "Together these used 2.2 vCPU-hours."]}}